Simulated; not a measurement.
{"formula": "ZnS", "space_group": "P3m1", "property": "band gap under pressure", "method": {"name": "r²SCAN, from cells of slightly less and more volume with the shape and atoms relaxed, at 0 K", "program": "dft", "known_error": "In our tests of r²SCAN on nine mostly stiff crystals without moments, the gap's dE/d ln V was on average 1.0 eV from the measured one and its dE/dP 7 meV per GPa, though a soft crystal's error per GPa can be many times that."}, "notes": ["The remaining notes are on the crystal's structure and ground state.", "The gap in r²SCAN is typically 20 to 30% too narrow, by our tests."], "structure": {"cell": {"a": 3.81, "c": 62.266}, "sites": [["Zn", "1a", 0, 0, 0], ["Zn", "1a", 0, 0, 0.1001], ["Zn", "1a", 0, 0, 0.2501], ["Zn", "1a", 0, 0, 0.4001], ["Zn", "1a", 0, 0, 0.55], ["Zn", "1a", 0, 0, 0.6501], ["Zn", "1a", 0, 0, 0.8], ["Zn", "1b", "1/3", "2/3", 0.05], ["Zn", "1b", "1/3", "2/3", 0.2], ["Zn", "1b", "1/3", "2/3", 0.3001], ["Zn", "1b", "1/3", "2/3", 0.45], ["Zn", "1b", "1/3", "2/3", 0.6], ["Zn", "1b", "1/3", "2/3", 0.75], ["Zn", "1b", "1/3", "2/3", 0.9], ["Zn", "1c", "2/3", "1/3", 0.1501], ["Zn", "1c", "2/3", "1/3", 0.3501], ["Zn", "1c", "2/3", "1/3", 0.5], ["Zn", "1c", "2/3", "1/3", 0.7], ["Zn", "1c", "2/3", "1/3", 0.8499], ["Zn", "1c", "2/3", "1/3", 0.95], ["S", "1a", 0, 0, 0.0375], ["S", "1a", 0, 0, 0.1376], ["S", "1a", 0, 0, 0.2876], ["S", "1a", 0, 0, 0.4375], ["S", "1a", 0, 0, 0.5874], ["S", "1a", 0, 0, 0.6875], ["S", "1a", 0, 0, 0.8375], ["S", "1b", "1/3", "2/3", 0.0876], ["S", "1b", "1/3", "2/3", 0.2375], ["S", "1b", "1/3", "2/3", 0.3376], ["S", "1b", "1/3", "2/3", 0.4875], ["S", "1b", "1/3", "2/3", 0.6376], ["S", "1b", "1/3", "2/3", 0.7875], ["S", "1b", "1/3", "2/3", 0.9375], ["S", "1c", "2/3", "1/3", 0.1875], ["S", "1c", "2/3", "1/3", 0.3876], ["S", "1c", "2/3", "1/3", 0.5375], ["S", "1c", "2/3", "1/3", 0.7375], ["S", "1c", "2/3", "1/3", 0.8874], ["S", "1c", "2/3", "1/3", 0.9875]], "relaxed_in": "r²SCAN", "starting_structure": "a calculated one from the Materials Project"}, "values": {"gap_slope_with_pressure_meV_per_GPa": 58.6, "gap_slope_with_log_volume_eV": -4.6, "least_direct_gap_slope_with_log_volume_eV": -4.6, "hydrostatic_bulk_modulus_GPa": 78.6}, "measured": ["Measured on ZnS (phase not stated): bulk modulus 77 GPa.", "Measured on ZnS (phase not stated): bulk modulus 80.41 GPa (273 K).", "Measured on ZnS (zincblende, F-43m): bulk modulus 76.9 GPa (experimental value quoted from literature).", "Measured on ZnS (sphalerite, F-43m): pressure slope of the gap 56 meV/GPa.", "Measured on ZnS (phase not stated): pressure slope of the gap 64 meV/GPa.", "Measured on ZnS (phase not stated): pressure slope of the gap 67 meV/GPa."], "ground_state": {"method": "r²SCAN", "program": "dft", "energy_above_hull_meV_per_atom": 0, "band_gap_eV": 2.72, "magnetic_order": "none"}, "notes_on_the_results": {"notes": ["With 2% less and more volume (steps of 0.02 in ln V), and the shape and atoms relaxed, the pressure changes by +1.64 and −1.50 GPa, which is a bulk modulus of 78.6 GPa. Each 1% of volume changes a by 0.34% and c by 0.32%.", "The r²SCAN gap changes by +93 meV when squeezed and by −92 meV when stretched, so dE/d ln V is −4.60 eV and dE/dP is 58.6 meV per GPa.", "The gap stays direct, so the least direct gap has nearly the same slope."]}, "run_times": {"this_property": ["r²SCAN relaxation in a fixed cell, 5 runs (40 atoms, 100 k-points): from 25 s (1 step) to 69 s (4 steps) on 16 vCPUs, summing to 4.2 min.", "r²SCAN single point with band energies, 3 runs (40 atoms, 36 k-points, bands at 19 k-points): 18 to 20 s each on 16 vCPUs (AMD EPYC), summing to 57 s.", "Together these used 83 vCPU-minutes."]}}